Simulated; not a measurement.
{"formula": "Rb3BiNp2Te6", "space_group": "C2/m", "property": "Bader charges", "method": {"name": "r²SCAN+rVV10, with Bader's analysis of the density", "program": "our DFT code", "known_error": "In our tests on over 100 crystals, our DFT code's and VASP's mean charges of an element differed by 0.01 e in the median, and by about 0.3 e at most, in perchlorates, where our DFT code's match a calculation with all the electrons."}, "notes": ["A Bader charge is not an oxidation state: in a salt it's usually smaller, and in an alloy it also counts how the atoms share the space.", "Our own script averages the atoms' charges, and gives any maximum of the density on a bond between two like atoms of a non-metal or metalloid to those atoms.", "The values leave out spin–orbit coupling.", "The remaining notes are on the crystal's structure and ground state.", "A partly filled 5f shell has several states in r²SCAN, and a calculation can end in one that is up to 0.1 eV per atom above the lowest, with another gap and another ranking of the magnetic orders.", "The ground state's moments on neptunium are the spins alone, without the orbital moments that spin–orbit coupling brings. The real moments on neptunium, and their order, may be quite different, or they may vanish.", "The ground state's band edges weren't searched for again with spin–orbit coupling, so its gap with that may be too wide. The ground state's two gaps alone don't show whether spin–orbit coupling has inverted the bands.", "With moments on an open 5f shell, the gap in r²SCAN+rVV10 was typically one to two thirds of HSE06's in our tests, both without spin–orbit coupling, which may narrow them.", "With spin–orbit coupling a gap in r²SCAN+rVV10 is usually too narrow, unless the bands are inverted, so it needn't be nearer the real one than the gap without.", "r²SCAN+rVV10 can choose the wrong magnetic order, or give one to a crystal that really has none."], "caution": "The crystal's structure or ground state is in some doubt; see the notes after the results.", "values": {"mean_charges_e": {"Rb": 0.78, "Bi": 0.92, "Np": 1.69, "Te": -1.1}, "mean_basin_volumes_Å3": {"Rb": 30.1, "Bi": 26.9, "Np": 24.4, "Te": 49.9}}, "structure": {"cell": {"a": 7.967, "b": 13.865, "c": 8.836, "beta": 107.67}, "sites": [["Rb", "2a", 0, 0, 0], ["Rb", "4g", 0, 0.3332, 0], ["Bi", "2d", 0, 0.5, 0.5], ["Np", "4h", 0, 0.1662, 0.5], ["Te", "4i", 0.2364, 0, 0.706], ["Te", "8j", 0.2344, 0.3341, 0.7057]], "relaxed_in": "r²SCAN+rVV10", "starting_structure": "a calculated one from the Alexandria database"}, "ground_state": {"method": "r²SCAN+rVV10", "program": "our DFT code", "energy_above_hull_meV_per_atom": 6, "magnetic_order": "antiferromagnetic"}, "notes_on_the_results": {"notes": ["The remaining notes are on the crystal's structure and ground state.", "In its magnetic order, a distortion strains the crystal by up to 0.5% and shifts atoms by up to 0.01 Å, which is averaged out in the structure that is given."]}, "run_times": {"this_property": ["Our DFT code, r²SCAN+rVV10 single point with Bader charges (24 atoms, 64 k-points, spin-polarised): 7.9 min on 16 vCPUs (Intel Xeon)."]}}